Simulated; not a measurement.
{"formula": "C10H8Er2N4O14S", "space_group": "C2/c", "property": "one free layer's structure and bands, and the energy to peel it off the crystal", "method": {"name": "r²SCAN+rVV10, with HSE06 for the gap that is marked so", "program": "our DFT code", "known_error": "In our tests its exfoliation energies lay within the wide scatter of measurements for three crystals and 35% under the one measurement for a fourth, the gaps of 11 monolayers were on average a fifth narrower than tunnelling spectra give on a substrate (which itself narrows them), and the ionisation energies of three dichalcogenides were within 0.15 eV of the usual values on a substrate, so that with the narrow gaps their affinities came out 0.4 to 0.6 eV too large, while wide-gap BN's ionisation energy was 1.5 eV too small. Those tests were all without HSE06."}, "notes": ["The layers touch through hydrogen atoms and may be held by hydrogen bonds, which hold none of the crystals in our tests.", "X lies along the layer's a, and Y along its b.", "The band edges leave out the 4f levels of Er, which may really lie in the gap and set the ionisation energy or the affinity.", "The layer's values leave out spin–orbit coupling.", "The shortest contact between the crystal's layers is O–H.", "The layer was relaxed with about 14 Å of vacuum between its images, keeping its symmetry, and wasn't tested for distortions or unstable vibrations. Its cell is converged to about 0.3% by its stress, with any steps made between relaxations in fixed cells.", "The space group and the ground state are the bulk crystal's, as are the sizes of the errors in the later notes, though their warnings about the method hold for the layer too.", "The remaining notes are on the crystal's structure and ground state.", "Er is calculated as trivalent, with its 4f electrons held in the core, so their moment and levels are left out. Its PAW file is pslibrary's, regenerated with an added f projector that was set by agreement with VASP.", "The gap in r²SCAN+rVV10 is usually too narrow, but the 4f levels that are left out, above all Pr's and Tb's, can really lie inside a wide gap, and make the real one narrower still."], "caution": "Some of these results are doubtful; see the notes after them.", "values": {"exfoliation_energy_meV_per_Å2": 46.5, "exfoliation_energy_meV_per_atom": 50, "layer_band_gap_eV": 3.87, "layer_gap_is_direct": null, "layer_least_direct_gap_eV": 3.89, "layer_least_direct_gap_at": "Γ", "layer_band_gap_hse06_eV": 4.76, "layer_ionisation_energy_eV": 6.15, "layer_electron_affinity_eV": 2.28, "layer_magnetic_order_without_4f_moments": "none", "layer_thickness_between_outermost_nuclei_Å": 10.92, "layer_strain_when_freed_percent": {"least": -0.9, "greatest": -0.5}, "layer_spacing_in_the_crystal_Å": 9.89, "shortest_contact_between_layers_Å": 1.65}, "structure": {"free_layer": {"layer_group_in_its_standard_setting": "p2/b11", "cell": {"a": 6.487, "b": 12.81, "gamma": 90.0}, "columns": ["element", "x", "y", "height_Å"], "atoms": [["Er", 0.0765, 0.2276, -2.916], ["Er", 0.9235, 0.7276, -2.916], ["Er", 0.0765, 0.2724, 2.916], ["Er", 0.9235, 0.7723, 2.916], ["C", 0.0227, 0.9807, -3.311], ["C", 0.9774, 0.4807, -3.311], ["C", 0.4078, 0.8048, -3.064], ["C", 0.5922, 0.3048, -3.064], ["C", 0.2243, 0.9828, -2.618], ["C", 0.7757, 0.4828, -2.618], ["C", 0.3796, 0.9095, -2.472], ["C", 0.6204, 0.4095, -2.472], ["C", 0.4769, 0.0612, -1.642], ["C", 0.5231, 0.5612, -1.642], ["C", 0.4769, 0.4388, 1.642], ["C", 0.5231, 0.9388, 1.642], ["C", 0.3796, 0.5905, 2.472], ["C", 0.6204, 0.0905, 2.472], ["C", 0.2243, 0.5172, 2.618], ["C", 0.7757, 0.0172, 2.618], ["C", 0.4078, 0.6952, 3.064], ["C", 0.5922, 0.1952, 3.064], ["C", 0.0227, 0.5193, 3.311], ["C", 0.9774, 0.0193, 3.311], ["O", 0.168, 0.2034, -5.207], ["O", 0.832, 0.7034, -5.207], ["O", 0.0485, 0.5694, -3.618], ["O", 0.9515, 0.0694, -3.618], ["O", 0.0674, 0.3966, -3.564], ["O", 0.9326, 0.8966, -3.564], ["O", 0.2524, 0.7559, -3.466], ["O", 0.7476, 0.2559, -3.466], ["O", 0.4109, 0.2717, -3.19], ["O", 0.5891, 0.7717, -3.19], ["O", 0.1564, 0.3128, -0.92], ["O", 0.8436, 0.8127, -0.92], ["O", 0.1003, 0.6834, -0.89], ["O", 0.8997, 0.1834, -0.89], ["O", 0.1003, 0.8166, 0.89], ["O", 0.8997, 0.3166, 0.89], ["O", 0.1564, 0.1872, 0.92], ["O", 0.8436, 0.6872, 0.92], ["O", 0.4109, 0.2283, 3.19], ["O", 0.5891, 0.7283, 3.19], ["O", 0.2524, 0.7441, 3.466], ["O", 0.7476, 0.2441, 3.466], ["O", 0.0674, 0.1034, 3.564], ["O", 0.9326, 0.6034, 3.564], ["O", 0.0485, 0.9306, 3.618], ["O", 0.9515, 0.4306, 3.618], ["O", 0.168, 0.2966, 5.207], ["O", 0.832, 0.7966, 5.207], ["N", 0.2889, 0.0769, -2.114], ["N", 0.7111, 0.5769, -2.114], ["N", 0.4634, 0.462, -1.847], ["N", 0.5366, 0.962, -1.847], ["N", 0.4634, 0.038, 1.847], ["N", 0.5366, 0.538, 1.847], ["N", 0.2889, 0.4231, 2.114], ["N", 0.7111, 0.9231, 2.114], ["H", 0.1283, 0.1337, -5.461], ["H", 0.8717, 0.6337, -5.461], ["H", 0.3168, 0.2065, -5.209], ["H", 0.6832, 0.7065, -5.209], ["H", 0.3273, 0.4286, -1.577], ["H", 0.6727, 0.9286, -1.577], ["H", 0.4253, 0.6186, -1.171], ["H", 0.5747, 0.1186, -1.171], ["H", 0.4253, 0.8814, 1.171], ["H", 0.5747, 0.3814, 1.171], ["H", 0.3273, 0.0714, 1.577], ["H", 0.6727, 0.5714, 1.577], ["H", 0.3168, 0.2935, 5.209], ["H", 0.6832, 0.7935, 5.209], ["H", 0.1283, 0.3663, 5.461], ["H", 0.8717, 0.8663, 5.461], ["S", 0.0251, 0.25, 0.0], ["S", 0.9749, 0.75, 0.0]], "relaxed_in": "r²SCAN+rVV10"}, "bulk_crystal": {"cell": {"a": 20.683, "b": 6.544, "c": 12.877, "beta": 107.04}, "sites": [["Er", "8f", 0.1476, 0.0783, 0.2892], ["C", "8f", 0.0836, 0.4825, 0.0935], ["C", "8f", 0.1259, 0.3877, 0.9625], ["C", "8f", 0.132, 0.2319, 0.0376], ["C", "8f", 0.1545, 0.4129, 0.8707], ["C", "8f", 0.163, 0.0276, 0.0477], ["O", "8f", 0.0429, 0.0921, 0.7007], ["O", "8f", 0.0482, 0.1624, 0.3319], ["O", "8f", 0.1639, 0.4093, 0.341], ["O", "8f", 0.1703, 0.256, 0.8277], ["O", "8f", 0.1709, 0.058, 0.6395], ["O", "8f", 0.1794, 0.057, 0.4726], ["O", "8f", 0.2385, 0.4023, 0.6787], ["N", "8f", 0.0948, 0.4569, 0.5004], ["N", "8f", 0.1065, 0.2947, 0.1194], ["H", "8f", 0.0599, 0.4204, 0.6396], ["H", "8f", 0.0803, 0.3226, 0.4602], ["H", "8f", 0.2134, 0.2738, 0.6525], ["H", "8f", 0.2203, 0.4465, 0.7364], ["S", "4e", 0, 0.0319, 0.25]], "relaxed_in": "r²SCAN+rVV10", "starting_structure": "a measured one from the Crystallography Open Database"}}, "ground_state": {"method": "r²SCAN+rVV10", "program": "our DFT code", "energy_above_hull_meV_per_atom": 98, "magnetic_order_without_4f_moments": "none"}, "notes_on_the_results": {"notes": ["The layer changes its shape when it's freed, with atoms moving by up to 0.7 Å.", "The layer's gap comes out indirect, with its valence top at Γ and its conduction bottom at a point 0.4 of the way from Γ to X, but by under 0.1 eV, too little for the method to settle.", "In HSE06, by our DFT code, at the same positions and without spin–orbit coupling, the layer's gap is 4.76 eV, direct or nearly so. The crystal's gap in HSE06 is 4.64 eV."]}, "run_times": {"this_property": ["Our DFT code, r²SCAN+rVV10 single point, 19 runs (78 atoms): from 10 s to 29 s (both of those: 24 k-points) on 16 vCPUs, summing to 4.8 min.", "Our DFT code, r²SCAN+rVV10 relaxation in a fixed cell, 8 runs (78 atoms): from 29 s (24 k-points, 10 steps) to 2.1 min (24 k-points, 13 steps) on 16 vCPUs, summing to 8.3 min.", "Our DFT code, r²SCAN+rVV10 single point with band energies, 2 runs (78 atoms, 8 k-points, cell with vacuum): 32 s (bands at 19 k-points) and 43 s (bands at 37 k-points) on 16 vCPUs (AMD EPYC).", "Our DFT code, HSE06 single point with band energies, 2 runs (78 atoms): 8.7 min (9 k-points, bands at 1 k-point) and 24 min (4 k-points, bands at 2 k-points, cell with vacuum) on 32 vCPUs.", "Together these used 21 vCPU-hours."]}}